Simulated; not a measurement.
{"series": "Hf adatoms on faces of Rh", "what_changes": "the face", "about": "These values are gathered from the members' own records, and the series may have further members that aren't given here. A pair of members is compared in the methods that have both. The methods disagree on it if two put it in opposite orders, each by more than any stated margin, and it's otherwise too close to tell if one is within that margin. Signs are counted likewise. A percentage is null where the mean size is within the margin. Agreement between methods doesn't show that they're right.", "quantities": [{"quantity": "barrier for hopping, in the easiest direction, in eV", "methods_and_checks": ["Plane-wave PAW in the DFT code. Sites and paths were searched on a learned potential that was corrected to each member's first method, and were converged in every semilocal one, while any hybrid's values are single points. A barrier for hopping is the highest saddle on the lowest route that was found from the adatom's lowest site to a copy of it, less that site's energy. On flat faces, mostly of metals, r²SCAN+rVV10's barriers have a median error of 26% against 87 measurements, which misses our mark of 20%."], "members": [{"member": "Rh(100)", "note": "Its own record lists a doubt.", "r²SCAN+rVV10": 1.006, "PBEsol": 1.013, "RPBE": 0.934}, {"member": "Rh(110)", "note": "Its own record lists a doubt, and the adatom is only metastable on the surface. A rearranged structure has an adsorption energy of -9.28 eV in PBEsol.", "PBEsol": 0.301, "r²SCAN+rVV10": 0.245, "RPBE": 0.265}, {"member": "Rh(111)", "note": "Its own record lists a doubt.", "PBEsol": 0.324, "r²SCAN+rVV10": 0.327, "RPBE": 0.296}], "agreement": {"margin": 0.02, "all methods": {"on_each_member's_sign": {"agree": 3, "disagree": 0}, "on_each_pair's_order": {"agree": 3, "disagree": 0}}, "PBEsol against r²SCAN+rVV10": {"on_each_member's_sign": {"agree": 3, "disagree": 0}, "on_each_pair's_order": {"agree": 3, "disagree": 0}, "mean_difference": 0.02, "mean_absolute_difference_as_percent_of_the_mean_size": 4.2, "mean_absolute_difference_in_changes_between_members_as_percent_of_their_mean_size": 7.8}, "RPBE against r²SCAN+rVV10": {"on_each_member's_sign": {"agree": 3, "disagree": 0}, "on_each_pair's_order": {"agree": 3, "disagree": 0}, "mean_difference": -0.0277, "mean_absolute_difference_as_percent_of_the_mean_size": 7.8, "mean_absolute_difference_in_changes_between_members_as_percent_of_their_mean_size": 12.1}}}, {"quantity": "barrier for exchange with a surface atom, in eV", "methods_and_checks": ["Plane-wave PAW in the DFT code. Sites and paths were searched on a learned potential that was corrected to each member's first method, and were converged in every semilocal one, while any hybrid's values are single points. In an exchange the adatom takes a surface atom's place, and that atom becomes the adatom. On flat faces, mostly of metals, r²SCAN+rVV10's barriers have a median error of 26% against 87 measurements, which misses our mark of 20%."], "members": [{"member": "Rh(100)", "note": "Its own record lists a doubt.", "r²SCAN+rVV10": 1.44, "PBEsol": 1.567, "RPBE": 1.267}, {"member": "Rh(110)", "note": "Its own record lists a doubt, and the adatom is only metastable on the surface. A rearranged structure has an adsorption energy of -9.28 eV in PBEsol.", "PBEsol": 0.48, "r²SCAN+rVV10": 0.343, "RPBE": 0.379}], "agreement": {"margin": 0.02, "all methods": {"on_each_member's_sign": {"agree": 2, "disagree": 0}, "on_each_pair's_order": {"agree": 1, "disagree": 0}}, "PBEsol against r²SCAN+rVV10": {"on_each_member's_sign": {"agree": 2, "disagree": 0}, "on_each_pair's_order": {"agree": 1, "disagree": 0}, "mean_difference": 0.132, "mean_absolute_difference_as_percent_of_the_mean_size": 14.8, "mean_absolute_difference_in_changes_between_members_as_percent_of_their_mean_size": 0.9}, "RPBE against r²SCAN+rVV10": {"on_each_member's_sign": {"agree": 2, "disagree": 0}, "on_each_pair's_order": {"agree": 1, "disagree": 0}, "mean_difference": -0.0685, "mean_absolute_difference_as_percent_of_the_mean_size": 11.7, "mean_absolute_difference_in_changes_between_members_as_percent_of_their_mean_size": 19.1}}}, {"quantity": "adsorption energy, in eV", "methods_and_checks": ["Plane-wave PAW in the DFT code. Sites and paths were searched on a learned potential that was corrected to each member's first method, and were converged in every semilocal one, while any hybrid's values are single points. An adsorption energy is from the clean slab and the free atom, and is negative where the atom binds. Against 26 measured adsorption energies of metal atoms, nearly all on metals, r²SCAN+rVV10's median error is 26% (0.53 eV; always guessing the measured median gives 15%), and it binds too strongly in 21. That misses our mark of 10%."], "members": [{"member": "Rh(100)", "note": "Its own record lists a doubt.", "r²SCAN+rVV10": -8.511, "PBEsol": -8.794, "RPBE": -7.425}, {"member": "Rh(110)", "note": "Its own record lists a doubt, and the adatom is only metastable on the surface. A rearranged structure has an adsorption energy of -9.28 eV in PBEsol.", "PBEsol": -8.849, "r²SCAN+rVV10": -8.383, "RPBE": -7.438}, {"member": "Rh(111)", "note": "Its own record lists a doubt.", "PBEsol": -8.242, "r²SCAN+rVV10": -7.888, "RPBE": -6.921}], "agreement": {"margin": 0.02, "all methods": {"on_each_member's_sign": {"agree": 3, "disagree": 0}, "on_each_pair's_order": {"agree": 2, "disagree": 1}}, "PBEsol against r²SCAN+rVV10": {"on_each_member's_sign": {"agree": 3, "disagree": 0}, "on_each_pair's_order": {"agree": 2, "disagree": 1}, "mean_difference": -0.368, "mean_absolute_difference_as_percent_of_the_mean_size": 4.5, "mean_absolute_difference_in_changes_between_members_as_percent_of_their_mean_size": 29.4}, "RPBE against r²SCAN+rVV10": {"on_each_member's_sign": {"agree": 3, "disagree": 0}, "on_each_pair's_order": {"agree": 2, "disagree": 0, "too_close_to_tell": 1}, "mean_difference": 0.999, "mean_absolute_difference_as_percent_of_the_mean_size": 12.1, "mean_absolute_difference_in_changes_between_members_as_percent_of_their_mean_size": 22.6}}}]}